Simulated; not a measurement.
{"formula": "TlScGeI6", "space_group": "P312", "property": "Bader charges", "method": {"name": "r²SCAN+rVV10, with Bader's analysis of the density", "program": "our DFT code", "known_error": "In our tests on over 100 crystals, our DFT code's and VASP's mean charges of an element differed by 0.01 e in the median, and by about 0.3 e at most, in perchlorates, where our DFT code's match a calculation with all the electrons."}, "notes": ["A Bader charge is not an oxidation state: in a salt it's usually smaller, and in an alloy it also counts how the atoms share the space.", "Our own script averages the atoms' charges, and gives any maximum of the density on a bond between two like atoms of a non-metal or metalloid to those atoms.", "The values leave out spin–orbit coupling.", "The remaining notes are on the crystal's structure and ground state.", "The gap of a halide in r²SCAN+rVV10 is typically 25 to 35% too narrow, by our tests.", "With spin–orbit coupling a gap in r²SCAN+rVV10 is usually too narrow, so it needn't be nearer the real one than the gap without."], "values": {"mean_charges_e": {"Tl": 0.62, "Sc": 1.8, "Ge": 0.78, "I": -0.53}, "mean_basin_volumes_Å3": {"Tl": 32.8, "Sc": 11.5, "Ge": 19.0, "I": 48.9}}, "structure": {"cell": {"a": 7.559, "c": 7.305}, "sites": [["Tl", "1a", 0, 0, 0], ["Sc", "1d", "1/3", "2/3", 0.5], ["Ge", "1f", "2/3", "1/3", 0.5], ["I", "6l", 0.0088, 0.3728, 0.7308]], "relaxed_in": "r²SCAN+rVV10", "starting_structure": "a calculated one from the Alexandria database"}, "ground_state": {"method": "r²SCAN+rVV10", "program": "our DFT code", "energy_above_hull_meV_per_atom": 35, "magnetic_order": "none"}, "run_times": {"this_property": ["Our DFT code, r²SCAN+rVV10 single point with Bader charges (9 atoms, 5×5×5 k-mesh): 22 s on 4 vCPUs (AMD EPYC)."]}}